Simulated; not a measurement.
{"formula": "Ca5Ge3O11", "space_group": "P-1", "property": "point defect", "of": {"defect": "Pm on Ca's site", "site": ["Ca", "2i", 0.2887, 0.7009, 0.0044]}, "method": {"name": "r²SCAN supercell at one k-point, searched from several starting structures in PBEsol, relaxed in VASP, given its energies by single points in our DFT code, corrected for its size, and set against HSE06's band edges, with the 4f electrons of Pm held in the core, as many as Pm³⁺ has", "program": "VASP 6.6.1 for the supercells' structures, with our DFT code for their energies, our DFT code for the band edges and the permittivity, and pydefect 0.10.1 for the correction", "known_error": "This sort of defect wasn't checked systematically, but donors' levels deeper than 0.1 eV were 0.4 eV from measured ones on average, and anion vacancies' 0.6 eV; any level at which the 4f shell of Pm gains or loses an electron is missing, and so is any charge that needs one; formation energies were 0.5 eV off for Schottky and Frenkel pairs, nearly all in halides, and a like calculation of neutral oxygen vacancies was 0.8 eV off. All those tests but the oxygen vacancies' had VASP's energies for the supercells, and not our DFT code's. The cells weren't relaxed again in our DFT code, which would usually change the energies only slightly."}, "notes": ["This Pm has its usual valence at a charge of +1, so at −1 the last electrons may be trapped on the host's atoms beside it. Only the nearest neighbours are listed, so longer bonds may be left out. HSE06 often makes so wide a gap too narrow, by a few tenths of an eV or, in the widest, by over 2 eV, so levels may lie further from one edge or both than is given, and one just inside the true gap may be missed. The edges' error also passes into the formation energies of charged states, and of those with a shallow or localised carrier.", "The remaining notes are on the crystal's structure and ground state.", "The gap in r²SCAN is typically 20 to 30% too narrow, by our tests."], "caution": "Some of these results are doubtful; see the notes after them.", "values": {"host_band_gap_eV": 5.19, "stable_charges": [1, -1], "transition_levels": [{"charges": "+1/-1", "above_valence_band_eV": 4.08, "below_conduction_band_eV": 1.11}], "formation_energy_with_fermi_level_at_valence_band_top_eV": {"+1": -3.44, "-1": 4.73}, "formation_energy_with_fermi_level_in_mid_gap_eV": -0.84, "growth_for_these_energies": {"favours_the_defect": "most", "chemical_potentials_from_elements_at_0_K_eV": {"Pm": -5.28, "Ca": -4.08}, "in_equilibrium_with": ["the phases into which the crystal would decompose, in its place", "elemental Ge", "solid CaGeO₃ from the Materials Project", "solid Ca₂GeO₄ from the Materials Project", "solid Pm₂Ge₂O₇ (structure by analogy)"]}}, "structure": {"cell": {"a": 6.96, "b": 6.981, "c": 11.019, "alpha": 85.45, "beta": 84.47, "gamma": 77.53}, "sites": [["Ca", "2i", 0.0032, 0.0325, 0.2431], ["Ca", "2i", 0.0747, 0.4506, 0.7536], ["Ca", "2i", 0.2887, 0.7009, 0.0044], ["Ca", "2i", 0.318, 0.6743, 0.4931], ["Ca", "2i", 0.4596, 0.0947, 0.7681], ["Ge", "2i", 0.1939, 0.1828, 0.4636], ["Ge", "2i", 0.2059, 0.2142, 0.0159], ["Ge", "2i", 0.4542, 0.4263, 0.2675], ["O", "2i", 0.0107, 0.6859, 0.8946], ["O", "2i", 0.0251, 0.7118, 0.6051], ["O", "2i", 0.1319, 0.1533, 0.8766], ["O", "2i", 0.1645, 0.1579, 0.621], ["O", "2i", 0.248, 0.5779, 0.2117], ["O", "2i", 0.2834, 0.9664, 0.3873], ["O", "2i", 0.2924, 0.9941, 0.1025], ["O", "2i", 0.3658, 0.3414, 0.4237], ["O", "2i", 0.3742, 0.3612, 0.9633], ["O", "2i", 0.3991, 0.7788, 0.7956], ["O", "2i", 0.4085, 0.4274, 0.6696]], "relaxed_in": "r²SCAN", "starting_structure": "a measured one from the Crystallography Open Database"}, "ground_state": {"method": "r²SCAN", "program": "our DFT code", "energy_above_hull_meV_per_atom": 10, "magnetic_order": "none"}, "notes_on_the_results": {"notes": ["Charges from +1 to −1 were calculated, in a supercell of 114 atoms whose images lie 10.9 Å apart. There, at one mean-value k-point, away from Γ, VASP relaxed 13 defect structures with PBEsol, and then, with r²SCAN, the best at each charge that the defect held. A relaxation stops, often at its first step in the second functional, once it is predicted to gain under 4 meV more in the first or 8 meV in the second, and that gain is counted. One that runs out of steps may have up to 50 meV left. The size correction (after Kumagai and Oba) uses a static permittivity of 8.8 to 12.8 by axis. Of three sites it is on the one that is lowest at a charge of +1, by 0.38 and 0.49 eV in PBEsol. Its other charges were started only there, and on another site its levels may differ. Of the five sites that Ca has, only three were calculated.", "Aligned by the mean electrostatic potential, HSE06's valence-band top lies 0.76 eV below r²SCAN's, and its conduction-band bottom 0.31 eV above r²SCAN's, whose gap is 4.11 eV with the supercell's settings. Unless it is said below, a deep level stays put while those edges move, so its depth changes by that edge's shift.", "The formation energies and levels are from single points in our DFT code with r²SCAN, at the same k-point, on the structures that VASP relaxed: the perfect cell's and the defect's at charges of +1, 0 and −1, and also as the trapped electron distorts it. The elements' energies are our DFT code's too, as the chemical potentials are. The structures, the spins, the orbitals that decide which states count and the relaxation that follows a capture are VASP's. So are r²SCAN's own gap and band edges above. Our DFT code holds the 4f electrons of Pm in the core too, with an f projector that was set by agreement with VASP.", "The level (+1/−1) takes more than one electron at once (negative U), and there the charge 0 lies 0.17 eV higher with its electron self-trapped (and its self-interaction taken out).", "At a charge of +1, it has 7 O at 2.38 to 2.65 Å, where Ca had 6 O at 2.35 to 2.41 Å. At a charge of −1, it has 6 O at 2.30 to 2.63 Å, where Ca had 6 O at 2.35 to 2.41 Å, and lies 0.4 Å off the site, and one O atom has moved 1.2 Å away from the defect's site.", "These energies put the crystal 10 meV per atom above its competing phases of other formulas, which is within the functional's error, so it is taken as level with them, which narrows the chemical potentials' range or fixes them.", "The following capture's numbers are only for information, and aren't settled, since one of its two states is never stable. At a charge of 0 the defect can capture a hole from the valence-band top, which frees 4.25 eV. The atoms then move, by 4.6 amu^½ Å in mass-weighted distance, and give 2.23 eV to phonons, so the emission peaks at 2.02 eV. Of that relaxation, 0.37 eV is the correction for the cell's size, mostly for the ions' polarisation beyond it. The motion and its forces are only those within the cell. By the forces that set off that motion, the phonons' mean energy is 49 meV, and so the Huang–Rhys factor is 46. That makes the band 0.78 eV wide at half its height in the cold, and 0.90 eV at 300 K. The two states' parabolas cross 0.46 eV up, which is the classical barrier to capture without light. Any error in HSE06's gap passes into these energies. This capture is at the level (+1/0), 4.25 eV above the valence-band top and 0.94 eV below the conduction-band bottom. That isn't among the levels above, since the state at a charge of 0 misses being stable by 0.17 eV where it comes nearest. In that state the electron traps itself. 35% of its orbital is on one Ge, with 45% in all on two O nearby. The Ge's 4 bonds to O, of 1.74 to 1.87 Å, lengthen by between 0.06 and 0.21 Å. The Ge moves 0.30 Å relative to those neighbours.", "The 4f electrons of Pm are held in the core, so any band edge, level or trapping that they would bring is left out. At a charge of −1 the extra electrons spread widely from each of the search's usual starting structures that settled in PBEsol, whose conduction band lies too low. So four distorted starting structures were relaxed again at a k-point where that band lies 0.43 eV higher. The lowest structure that kept those electrons localised was relaxed in r²SCAN at the usual k-point, and kept them there too.", "With the Fermi level at the valence-band top, the formation energy is 0.81 eV at a charge of 0. By these runs that charge is never stable.", "O₂ is taken as no richer than at 1000 K and 1 bar, and all else is at 0 K. With the Fermi level less than 3.44 eV above the valence-band top, or less than 0.46 eV below the conduction-band bottom, its energy is below zero, so it would form until it had pushed the Fermi level back."]}, "run_times": {"this_property": ["Our DFT code, r²SCAN single point, 5 runs: from 9 s (38 atoms, 18 k-points) to 79 s (114 atoms, 1 k-point, spin-polarised) on 16 vCPUs, summing to 3.7 min.", "Our DFT code, r²SCAN single point (114 atoms, 1 k-point): 90 s on 4 vCPUs (Intel Xeon).", "Our DFT code, HSE06 single point with band energies (38 atoms, 12 k-points, bands at 2 k-points): 4.3 min on 16 vCPUs (AMD EPYC).", "Our DFT code, r²SCAN single point with band energies (38 atoms, 48 k-points, bands at 4 k-points): 20 s on 16 vCPUs (AMD EPYC).", "Our DFT code, r²SCAN single point with band energies (38 atoms, 48 k-points, bands at 13 k-points): 2.5 min on 4 vCPUs (Intel Xeon).", "Our DFT code, r²SCAN DFPT Γ-point phonons, permittivity and Born charges with their ground state (38 atoms, 18 k-points, further k-points of its own for the field's response): 2.5 min on 16 vCPUs (AMD EPYC).", "pydefect, finite-size charge corrections, 21 runs: 2 to 5 s each on 4 vCPUs, summing to 68 s.", "Its runs, timed or not, include those on the perfect crystal, and any on an element, but not those behind its hull of competing phases."]}}